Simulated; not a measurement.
{"formula": "Ag2V4O11", "space_group": "C2/m", "property": "point defect", "of": {"defect": "F on O's site", "site": ["O", "4i", 0.1782, 0, 0.0172]}, "method": {"name": "r²SCAN supercell at one k-point, searched from several starting structures in PBEsol, relaxed in VASP, given its energies by single points in our DFT code, corrected for its size, and set against HSE06's band edges", "program": "VASP 6.6.1 for the supercells' structures, with our DFT code for their energies, our DFT code for the band edges and the permittivity, and pydefect 0.10.1 for the correction", "known_error": "Twenty donors' levels were 0.15 eV from measured ones on average, but the seven deeper than 0.1 eV were 0.4 off and the worst 1.4; formation energies were 0.5 eV off for Schottky and Frenkel pairs, nearly all in halides, and a like calculation of neutral oxygen vacancies was 0.8 eV off. All those tests but the oxygen vacancies' had VASP's energies for the supercells, and not our DFT code's. The cells weren't relaxed again in our DFT code, which would usually change the energies only slightly."}, "notes": ["The remaining notes are on the crystal's structure and ground state.", "r²SCAN puts Cu's and Ag's filled d levels too high, so such a compound's gap is typically 0.8 to 1.5 eV too narrow, and can close."], "caution": "Some of these results are doubtful; see the notes after them.", "structure": {"cell": {"a": 15.271, "b": 3.542, "c": 9.449, "beta": 127.24}, "sites": [["Ag", "4i", 0.1172, 0, 0.7261], ["V", "4i", 0.1461, 0, 0.15], ["V", "4i", 0.3663, 0, 0.5776], ["O", "2a", 0, 0, 0], ["O", "4i", 0.1652, 0, 0.4092], ["O", "4i", 0.1782, 0, 0.0172], ["O", "4i", 0.3187, 0, 0.3584], ["O", "4i", 0.3465, 0, 0.7819], ["O", "4i", 0.5005, 0, 0.3119]], "relaxed_in": "r²SCAN", "starting_structure": "a measured one from the Crystallography Open Database"}, "values": {"host_band_gap_eV": 1.9, "stable_charges": [1, 0], "further_charges_may_be_stable": true, "transition_levels": [{"charges": "+1/0", "above_valence_band_eV": 1.75, "below_conduction_band_eV": 0.15}], "formation_energy_with_fermi_level_at_valence_band_top_eV": {"+1": -1.38, "0": 0.37, "-1": 2.62}, "formation_energy_with_fermi_level_in_mid_gap_eV": -0.43, "growth_for_these_energies": {"chemical_potentials_from_elements_at_0_K_eV": {"F": -2.54, "O": -1.06}, "in_equilibrium_with": ["elemental Ag", "solid AgV₃O₈ from the Materials Project", "solid AgVO₃ from the Materials Project", "solid Ag₂F from the Materials Project"]}, "unpaired_electrons": {"+1": 0, "0": 1}}, "ground_state": {"method": "r²SCAN", "program": "our DFT code", "energy_above_hull_meV_per_atom": 4, "magnetic_order": "none"}, "notes_on_the_results": {"notes": ["Charges from +1 to −1 were calculated, in a supercell of 102 atoms whose images lie 10.1 Å apart. There, at one mean-value k-point, away from Γ, VASP relaxed twelve defect structures with PBEsol, and then, with r²SCAN, the best at each charge that the defect held. A relaxation stops, often at its first step in the second functional, once it is predicted to gain under 4 meV more in the first or 8 meV in the second, and that gain is counted. One that runs out of steps may have up to 50 meV left. The size correction (after Kumagai and Oba) uses a static permittivity of 10 to 51 by axis. Of three sites it is on the one that is lowest at a charge of +1, by 0.05 and 0.29 eV in PBEsol. Its other charges were started only there, and on another site its levels may differ. Of the six sites that O has, only three were calculated.", "Aligned by the mean electrostatic potential, HSE06's valence-band top lies 0.69 eV below r²SCAN's, and its conduction-band bottom 0.43 eV above r²SCAN's, whose gap is 0.78 eV with the supercell's settings. Unless it is said below, a deep level stays put while those edges move, so its depth changes by that edge's shift.", "The formation energies and levels are from single points in our DFT code with r²SCAN, at the same k-point, on the structures that VASP relaxed: the perfect cell's and the defect's at charges of +1, 0 and −1, and also as the trapped electron distorts it. The elements' energies are our DFT code's too, as the chemical potentials are. The structures, the spins and the orbitals that decide which states count are VASP's. So are r²SCAN's own gap and band edges above.", "At the level (+1/0) the electron is localised on a single V (one with 1 F and 5 O neighbours), though it is at the point of spreading. Its energy is taken from the orbital that it fills, in the distorted cell with that orbital empty, since r²SCAN would spread it out, and moves with the conduction-band bottom from r²SCAN to HSE06. It isn't known whether the defect can turn negative, since no starting structure put a second electron into the first one's distortion.", "At a charge of +1, it has 1 V at 1.78 Å, where O had 1 V at 1.60 Å. At a charge of 0 the defect has the localised electron. 58% of its orbital is on one V, with 14% in all on two more V nearby. The first V's 5 bonds to O, of 1.64 to 2.28 Å, lengthen by between 0.01 and 0.06 Å, and its bond to F, of 1.78 Å, lengthens by 0.04 Å.", "By these energies the crystal can't form from O₂ at 1000 K and 1 bar (−1.10 eV for O), so, of the growths that its competing phases allow, the one that needs the least of that gas is taken, whether or not it is the best. These energies put the crystal 4 meV per atom above its competing phases of other formulas, which is within the functional's error, so it is taken as level with them, which narrows the chemical potentials' range or fixes them.", "At a charge of −1 the extra electrons spread widely from each of the search's usual starting structures that settled in PBEsol, whose conduction band lies too low. So three distorted starting structures were relaxed again at a k-point where that band lies 0.12 eV higher. None gave a settled structure with those electrons localised in the gap. A DX centre isn't ruled out.", "These further numbers aren't settled. The distortion that traps the electron costs 0.49 eV, so that its light would peak at 1.26 eV.", "With the Fermi level less than 1.38 eV above the valence-band top its energy is below zero, so it would form until it had pushed the Fermi level back.", "At a charge of −1, where it isn't stable, the last carriers may be the band's own, which only so small a cell holds near the defect. Only the nearest neighbours are listed, so longer bonds may be left out."]}, "run_times": {"this_property": ["Our DFT code, r²SCAN single point (17 atoms, 48 k-points): 9 s on 4 vCPUs (AMD EPYC).", "Our DFT code, HSE06 single point with band energies (17 atoms, 81 k-points, bands at 8 k-points): 3.9 min on 16 vCPUs (AMD EPYC).", "Our DFT code, r²SCAN single point with band energies (17 atoms, 108 k-points, bands at 4 k-points): 21 s on 4 vCPUs (AMD EPYC).", "Our DFT code, r²SCAN DFPT Γ-point phonons, permittivity and Born charges with their ground state (17 atoms, 120 k-points, further k-points of its own for the field's response): 73 s on 16 vCPUs (AMD EPYC).", "pydefect, finite-size charge corrections, 15 runs: 2 to 5 s each on 4 vCPUs (AMD EPYC), summing to 47 s.", "Our DFT code, r²SCAN single point, 5 runs (102 atoms, 1 k-point): from 30 s (charged cell) to 79 s on 4 vCPUs (Intel Xeon), summing to 3.9 min.", "Our DFT code, r²SCAN single point with band energies (17 atoms, 108 k-points, bands at 16 k-points): 22 s on 4 vCPUs (Intel Xeon).", "Its runs, timed or not, include those on the perfect crystal, and any on an element, but not those behind its hull of competing phases."]}}